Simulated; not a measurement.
{"formula": "Bi3(TeO6)(BO3)", "space_group": "P6_3", "property": "electronic permittivity and Born charges", "method": {"name": "HSE06 perturbation theory, with the ions held, on the structure from r²SCAN", "program": "dft", "known_error": "In our tests of HSE06 on 19 crystals without moments, the electronic permittivity was typically 2% from the measured one, and at worst 35% too low."}, "notes": ["Those differ slightly, which adds to the error of any difference between the runs, and can by itself fail a check.", "The indices and the reflectance, at normal incidence, hold well below the gap and above the vibrations, and the polarisability is by Clausius and Mossotti's relation. A single permittivity is a mean over directions, and the single index and the reflectance follow from the mean electronic permittivity. The principal indices are listed lowest first, and the birefringence is their spread.", "Tensors have x along a and y in the plane of a and b, and a Born tensor is that of the atom at its site's listed position, with a row for each direction of the field. An element's sites are numbered in the structure's order.", "The structure's stability wasn't tested in HSE06.", "The values leave out spin–orbit coupling.", "The remaining notes are on the crystal's structure and ground state.", "With spin–orbit coupling a gap in r²SCAN is usually too narrow, so it needn't be nearer the real one than the gap without."], "caution": "Some of these results are doubtful; see the notes after them.", "structure": {"cell": {"a": 8.798, "c": 5.87}, "sites": [["Bi", "6c", 0.0491, 0.3466, 0], ["B", "2a", 0, 0, 0.1851], ["Te", "2b", "1/3", "2/3", 0.5275], ["O", "6c", 0.079, 0.1799, 0.6798], ["O", "6c", 0.1249, 0.5842, 0.7161], ["O", "6c", 0.2141, 0.7538, 0.3395]], "relaxed_in": "r²SCAN", "starting_structure": "a measured one from the Crystallography Open Database"}, "values": {"electronic_permittivity": 4.52, "refractive_index": 2.13, "principal_refractive_indices": [2.124, 2.127, 2.127], "birefringence": 0.003, "reflectance_below_the_gap": 0.13, "electronic_polarisability_Å3_per_formula_unit": 25.4, "electronic_permittivity_tensor": [[4.52, 0, 0], [0, 4.52, 0], [0, 0, 4.51]], "born_charges_e": [{"site": "Bi", "mean": 4.71, "tensor": [[4.59, -0.11, 0.03], [-0.08, 4.42, -0.27], [0.12, -0.38, 5.11]]}, {"site": "B", "mean": 2.23, "tensor": [[3.1, 0.23, 0], [-0.23, 3.1, 0], [0, 0, 0.48]]}, {"site": "Te", "mean": 5.13, "tensor": [[5.62, -0.05, 0], [0.05, 5.62, 0], [0, 0, 4.16]]}, {"site": "O1", "mean": -2.38, "tensor": [[-2.29, -0.08, 0.95], [-0.33, -2.96, -0.11], [0.99, -0.17, -1.88]]}, {"site": "O2", "mean": -2.42, "tensor": [[-2.7, -0.06, -0.17], [0.35, -2.13, 1.07], [-0.3, 0.96, -2.44]]}, {"site": "O3", "mean": -2.36, "tensor": [[-2.83, 0, -0.2], [-0.07, -1.91, 1.03], [0.08, 0.98, -2.34]]}]}, "ground_state": {"method": "r²SCAN", "program": "dft", "energy_above_hull_meV_per_atom": 0, "magnetic_order": "none"}, "notes_on_the_results": {"notes": ["The field's k-mesh was a little too coarse. So HSE06's response is corrected by two thirds of the change that r²SCAN shows from that mesh to a converged one, since HSE06's electronic permittivity changed by about that share in our tests. Uncorrected, the mean electronic permittivity is 4.49.", "The remaining notes are on the crystal's structure and ground state.", "Without spin–orbit coupling, a wide gap in r²SCAN of an oxide of Bi is typically within about 10% of the measured edge of absorption."]}, "run_times": {"this_property": ["HSE06 single point (28 atoms, 12 k-points): 28 s on 16 vCPUs (AMD EPYC).", "HSE06 DFPT permittivity and Born charges with their ground state (28 atoms, 12 k-points): 13 min on 16 vCPUs (AMD EPYC).", "r²SCAN DFPT permittivity and Born charges with their ground state (28 atoms, 12 k-points): 90 s on 16 vCPUs (AMD EPYC).", "r²SCAN DFPT permittivity and Born charges with their ground state (28 atoms, 36 k-points, further k-points of its own for the field's response): 35 s on 16 vCPUs (AMD EPYC).", "Together these used 4.2 vCPU-hours."]}}